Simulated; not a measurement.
{"formula": "Cs4PaO5", "space_group": "I4", "property": "electric field gradients and quadrupole couplings", "method": {"name": "r²SCAN+rVV10", "program": "dft", "known_error": "In our tests on 74 crystals, none a known magnet or with a U, 83 quadrupole couplings lay typically 10% from the measured ones, but small ones can be far off, and in four salts with nearly degenerate d orbitals Fe's Mössbauer splittings were mostly 1.6 to 3 times too large."}, "notes": ["The gradients are for atoms at rest. Vzz is the tensor's principal value of largest size. A coupling is the size of eQVzz/h, for the isotope's tabulated quadrupole moment Q (Stone, IAEA, INDC(NDS)-0833, 2021). A site's number counts its element's sites in the structure's order.", "Spin–orbit coupling is left out, which can move the gradients at and beside Pa. In our tests it moved some heavy elements' by next to nothing, and Bi's in Bi₂Se₃ by over half.", "The gradients are those of the magnetic state, whose order, uneven filling of the orbitals or slight distortion can give a site a gradient or an asymmetry that the structure's symmetry forbids. Where it makes a site's atoms differ, the largest is given. An NQR line leaves out the hyperfine field of that order, which would split it.", "The remaining notes are on the crystal's structure and ground state.", "Few compounds of Pa have been made, so a missing competing phase is likelier than usual.", "The ground state's two gaps alone don't show whether spin–orbit coupling has inverted the bands.", "Without a U, r²SCAN+rVV10 can turn an insulating oxide or halide with moments into a metal.", "r²SCAN+rVV10 can give a metal moments that are too large, or that the real one lacks, and can choose the wrong order."], "caution": "Some of these results are doubtful; see the notes after them.", "structure": {"cell": {"a": 9.022, "c": 5.859}, "sites": [["Cs", "8c", 0.0919, 0.3046, 0], ["Pa", "2a", 0, 0, 0.4731], ["O", "2a", 0, 0, 0.1108], ["O", "8c", 0.0784, 0.216, 0.5055]], "relaxed_in": "r²SCAN+rVV10", "starting_structure": "a calculated one from the Alexandria database"}, "values": {"sites": {"Cs": {"Vzz_1e21_V_per_m2": 11.2, "asymmetry": 0.78, "isotope": "133Cs", "quadrupole_coupling_size_MHz": 0.932, "highest_NQR_line_MHz": 0.187}, "Pa": {"Vzz_1e21_V_per_m2": null}, "O1": {"Vzz_1e21_V_per_m2": -1.4, "asymmetry": 0.0, "Vzz_axis": "along c (towards a neighbouring Pa)", "isotope": "17O", "quadrupole_coupling_size_MHz": 0.865, "highest_NQR_line_MHz": 0.259}, "O2": {"Vzz_1e21_V_per_m2": 3.52, "asymmetry": 0.5, "Vzz_axis": "at right angles to c (towards a neighbouring Pa)", "isotope": "17O", "quadrupole_coupling_size_MHz": 2.18, "highest_NQR_line_MHz": 0.625}}}, "ground_state": {"method": "r²SCAN+rVV10", "program": "dft", "energy_above_hull_meV_per_atom": 38, "magnetic_order": "ferromagnetic", "kind_of_order_is_decided_in_this_method": false}, "notes_on_the_results": {"notes": ["In 10²¹ V/m², Vzz comes out as +36.7 (asymmetry 0.00) at Pa. That isn't given as a value, since the f shell may be partly filled, and this calculation can't be relied on for which of its orbitals are filled.", "By Löwdin's projections, O1's p orbital along the axis of Vzz holds 1.61 electrons, and the two across it 1.58 each on average; O2's p orbital along the axis of Vzz holds 1.50 electrons, and the two across it 1.62 each on average. These counts move charge from anions to cations, so they compare only between sites with like neighbours, and to about 0.03 electron. In our tests an imbalance of under 0.2 electron followed the gradient poorly.", "At Cs, a coarser mesh of k-points may change the gradient by up to a quarter, or by 0.04 × 10²¹ V/m² where it is small.", "The remaining notes are on the crystal's structure and ground state.", "Another structure of this formula, one built by analogy with a form of K₄UO₅, in space group P-1, lies 33 meV per atom below the crystal.", "The magnetic order is undecided, since the lowest states are too close to rank with confidence."]}, "run_times": {"this_property": ["r²SCAN+rVV10 single point with electric field gradients, 2 runs (10 atoms, spin-polarised): 1.8 min (864 k-points) and 4.8 min (2,048 k-points) on 16 vCPUs (Intel Xeon).", "r²SCAN+rVV10 single point (10 atoms, 360 k-points, spin-polarised): 63 s on 16 vCPUs (Intel Xeon).", "Together these used 2.0 vCPU-hours."]}}